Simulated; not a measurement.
{"film": "RuAl", "face": "RuAl(110)", "precursor": "Ru(CO)5", "co_reactants": ["Al(CH3)3"], "about": "A calculated cycle of thermal atomic layer deposition (ALD), in growth on one face of the film itself, so it says nothing of nucleation on another material. Its values are calculated, and use a measurement only where they say so. The precursor and the process may never have been tried, and volatility wasn't calculated. * marks an adsorbed species, (g) a gas and (s) a solid. Formulas show which atoms are joined, and no multiple bonds.", "caveat": "In rev-vdW-DF2's tests of this slab with Cl, CO and an adatom, a finer k-mesh than the energies' moved an energy of adsorption by up to 0.007 eV (0.4%), a wider cell (where the site was the same) by 0.01 eV (0.6%), and more held layers by 0.05 eV (2.7%), where the percentages are of those energies' mean size. The clean slab has no moment in rev-vdW-DF2, but r²SCAN+rVV10 has a magnetic state that is 1 meV an atom lower, which isn't used.", "series": ["Thermal ALD on RuAl(110) with Al(CH3)3, in which the metal's precursor changes", "Thermal ALD on RuAl(110) from Ru(CO)5, in which the co-reactant changes", "Thermal ALD from Ru(CO)5 and Al(CH3)3, in which the film or its face changes"], "conditions": "Ru(CO)5 at 10 Pa for 2 s, then Al(CH3)3 at 100 Pa for 10 s, each followed by 5 s in vacuum. Single Al(CH3)3 units are in equilibrium with larger molecules, which are taken to land as such units with no barrier.", "method": {"slab": "The slab was cut from the crystal at rev-vdW-DF2's lattice (a = 2.993 Å), and is 6.3 Å thick, with its lowest 50% of atoms held and Al and Ru outermost. In rev-vdW-DF2 its surface energy is 42% above that of the lowest face that was tried, (100), at chemical potentials midway between those of the film's equilibria with its two neighbouring solids.", "dft": "Plane-wave PAW DFT in our DFT code. Each adsorbed fragment and each step was calculated alone on a slab about 11 to 14 Å wide. Learned potentials proposed poses and paths, and rev-vdW-DF2 gave the structures and the adsorbates' harmonic vibrations. r²SCAN+rVV10, optB88-vdW and RPBE are single points on those. optB88-vdW is close kin to rev-vdW-DF2, so their agreement shows little. RPBE has no dispersion, and can leave a molecule unbound on those structures, which acts as a false barrier to its landing, so its kinetics means little for bulky precursors. r²SCAN+rVV10 would make this slab a magnet, so for states with a moment it ran without spin, and rev-vdW-DF2's change with spin was added. ", "network": "The steps were listed by rule: the loss of each ligand, the scissions of small fragments, chosen transfers of H and of ligands, and the ways to volatile products. A step outside that list may be faster. A metal complex or silane that any of our cycles doses is taken only in the pose in which it lands, even where a step makes it on the face. Some have a form that is lower by 0.2 to about 2 eV, so such a step can be far too slow. No step here joins C* to C2*, which can matter. The co-reactant by itself runs on all this cycle's steps, which depend on the precursor's ligands, so its own deposit, and whether growth counts as self-limited, can differ greatly between cycles on one face.", "rates": "Harmonic transition-state theory, on the adsorbates' own modes less a saddle's lowest, with those under 50 cm⁻¹ raised to that, and ideal gases with their full entropy. There's no tunnelling, and equivalent paths count once. Diffusion and a molecule's landing in its adsorbed state are assumed to have no barrier. An atom joins or leaves a solid, with no barrier, as a bare adatom. On a flat face a lone one usually lies well above the solid, so the last ligand may leave more easily at a real step or island. A metal atom can also do so with one of the face's O, as at a kink, and in a further run with one halogen. Either can give etching, which may or may not be real. Where DFT's layers of a compound film's own elements, or of Al or Zn, gather into islands, atoms also pass straight between those and the solids, which can speed etching as well as growth, though a step's values are a lone adatom's. Other atoms first have to leave theirs.", "simulation": "Our own mean-field rate equations, with 15 sites a nm² and nothing fitted to measurements, ran from the clean face for up to 100 cycles. Residues can go on building up for thousands, so even a growth that isn't marked as still changing may later fall, or stop. By-products never return, one with a metal, Si or B but no C or H leaves no faster than its vapour pressure in that functional allows (where it isn't also a reactant, and the calculated solids and 100 Pa of O2 can make it up; RPBE's is often many powers of ten above the others', and can give false etching), and the face keeps its structure. In a cycle, residues stay on top and block the face, and a solid that their chemical potentials favour is only noted. The precursor was also run by itself, on the steps that all its cycles on this face share, and once more with its metal's carbides, nitrides, oxides and phosphides free to grow and one atomic layer of the film within reach. Any carbon of its own can also become graphite, with no barrier, in a third such run, and in no other. In those three its own O, and its N except on a nitride, are crowded as its other fragments are. No other solid has a surface of its own, so the model can miss the growth of an oxide that ends a real window. The cycles ended sooner only where they repeated exactly, or were very slow to integrate. Any others are marked as still changing if their deposit varied by over 5% plus 0.005 atoms a nm² in the last 30, unless they swing. A swing's mean can depend on the time steps. The metal and each calculated compound of the film's two elements can grow, with no barrier to nucleation or to mixing, though a bare metal atom reaches a compound only through its pure solid, and one atomic layer of the earlier film can react in each cycle, or in the whole of a reactant's run by itself. Many windows rest on that depth. Bare foreign adatoms that are under 1e-20 a site name no solid, unless the face also holds islands of them, or bare carbon chains.", "crowding": "A fragment's binding weakens as in DFT's layers of it, or of one with the same two or more atoms other than H, and steeply beyond the densest, which a small cell can make too sharp for a large ligand. Any other, and NH3, is raised by the layer's spreading pressure times its van der Waals footprint, and if it's volatile by at most its binding. Any attraction in DFT's layers is left out, unless single atoms gather into islands. A gas with a calculated vapour pressure counts as volatile above 1e-4 Pa, a sharp switch that can itself start or stop the growth. Only this cycle's own layers lend their curves, so another cycle on this face may crowd the same fragment differently. A molecule that may lie on top of the layer takes almost no room, so one that evaporates slowly can pile up past a layer. A metal complex's saddle is raised as its reactants are, and any other by the mean of its two sides. There are no hydrogen bonds between unlike species, so NH3 and H2O are hindered too much. In 5678 of our rev-vdW-DF2 calculations of a fragment or a saddle in a layer of another, made after this rule was chosen, the mean rise was 0.52 eV, and 0.80 eV by this rule, whose mean error was 0.50 eV (77% of the rises' mean size). 40% of those layers were of O, CO, Cl or F, and 75% on pure metals. A full layer can jam, since a step's products need their whole size in it, which can give a false lack of growth. Growth can be very sensitive to those sizes: making one residue 7% smaller cut one cycle's a hundredfold, and giving fragments that differ only in H their own sizes, in place of one, moved some onsets by over 200 K, in several functionals alike. The model also assumes that H crowds only H, that bare metal atoms crowd only each other, that a co-reactant's own O, N, halogen, Si, B, Al or Zn species crowd only each other (but for O beside a halide or oxide precursor), and that all the rest crowd each other. In DFT's layers those groups do crowd each other. The assumption stands in for a real layer's defects and for reactions on top of it, so the groups' amounts can add up to more than a real face holds. One further run has a single group."}, "checks_against_measurements": ["This model missed our pass mark against published processes (70% of each outcome right, and temperatures within 50 K, better than guessing their median and 75% in order). So did an earlier version, whose cases guided its changes. It ran at its own doses, on flat faces, and is fitted to no case, but wasn't built blind to any. Growth counted, self-limited or not, at any temperature that the paper tried, unless one foreign solid stayed favoured. The figures are rev-vdW-DF2's. Its new cases are too few for a pass. Of 6 processes that grew the metal, it grew it in 3, but all of those are just old cases with one more dose. In 6 that grew an oxide or a nitride, it grew no metal, but nothing else either. For 7 precursors, its temperatures of decomposition were a mean 219 K from the published ones (42% of the absolute temperature; +162 K with its sign), or 120 K (23%; +40 K) if their carbon can become graphite, against 85 K for guessing their median. Many of the published ones are only upper bounds, and one is disputed. On the old cases, which are no test of the changes, it grew the metal in 19 of the 24 that did (RPBE in 4, and rev-vdW-DF2 in 2 if every adsorbate crowds every other), and wrongly in 3 of the 11 that didn't. It was off by 78 K (16%; +58 K) in 18 lowest reported temperatures of growth, against 47 K for guessing, and by 267 K (50%; +255 K) in 8 of decomposition, or 126 K (24%; +37 K) with graphite, against 86 K. Temperatures outside 50 to 650 °C count as those ends, and without graphite 9 of the 15 precursors didn't decompose below 650 °C. Most of the processes that grew the metal burn the ligands of Ru, Rh or Ir, and none confirms the model's growth from a chloride, or of a silicide or an aluminide.", "The model also missed our pass mark on published processes for Co, Cu, Ni, Pt, W and four nitrides, with no silicide or aluminide among them. They were listed beforehand, but the model was then changed after runs on closely related cycles, and a few weren't calculated. In rev-vdW-DF2 it grew the metal in 13 of 15 that did (7 if every adsorbate crowds every other, and 4 in RPBE), though two of those were only a Cu precursor's own decomposition. The count stayed at 13 until more of nitrogen's steps were added, which made it 14, but that came after these results had been seen, so the gain is no test. It grew the metal in just 2 of 12 more that had been set aside as poorer tests. It grew a conducting nitride in 2 of 10 that did, and only from 450 °C. Of 28 that gave an oxide, another nitride or nothing, it wrongly grew the conductor in 11 (4 with that crowding), and nothing in 14. With O₂ or O₃ as the only co-reactant, all 12 processes of Co, Cu, Ni and W really gave oxides, but it gave the metal in 7. It was off by a mean 122 K (23% of the absolute temperature; +89 K with its sign) in 11 lowest reported temperatures of growth, most of all on the nitrides, against 79 K for guessing their median. In 11 temperatures of decomposition, many only bounds and none on Cu or Ni, it was off by 264 K (51%; +264 K), or 135 K (26%; +84 K) with graphite, against 66 K. Those figures count as 650 °C the 2 that didn't grow below that, and the 7 that didn't decompose (1 with graphite).", "Against the tabulated enthalpies of 26 whole reactions of 12 precursors (halides, carbonyls and RuO₄), for each molecule of precursor, the mean absolute error was 1.57 eV (47% of the mean size) in rev-vdW-DF2, 1.59 (47%) in r²SCAN+rVV10, 1.94 (57%) in optB88-vdW and 1.76 (52%) in RPBE. Every one was too far uphill in every method, so the methods' spread doesn't show this error. VASP repeated three of them in all but RPBE, and was a further 0.05 to 0.36 eV uphill (2% to 13% of the error). In rev-vdW-DF2, 93 differences between them of over 0.3 eV (5.1 on average) were 15% off, and 95% had the right sign. So rev-vdW-DF2 missed our pass mark (0.5 eV and 15%). For 3 that burn two precursors' ligands, the mean absolute error was 5.53 eV (8.9% of the mean size) in rev-vdW-DF2, 4.46 (7.1%) in r²SCAN+rVV10, 5.67 (9.1%) in optB88-vdW and 4.88 (7.8%) in RPBE. So rev-vdW-DF2 missed our pass mark (the same).", "Against 15 barriers of small molecules on Ru, Rh, Ir and NiAl, derived from measurements (three are those of functionals that match molecular beams, one of them RPBE), the mean absolute error was 0.41 eV (46% of the mean size) in rev-vdW-DF2, 0.50 (55%) in r²SCAN+rVV10, 0.35 (39%) in optB88-vdW and 0.16 (18%) in RPBE. On average rev-vdW-DF2 put the 7 from the gas 0.56 eV (77%) too low, the 5 splittings on the surface 0.29 eV (31%) too low and the 3 recombinations 0.28 eV (22%) too high. In rev-vdW-DF2, 29 differences between them of over 0.2 eV (0.87 on average) were 58% off, and 86% had the right sign. So rev-vdW-DF2 missed our pass mark (0.2 eV and 25%, with differences under 50% off and 85% right in sign). RPBE met it. Trends between faces are barely tested. No measured case had a halogen, a precursor or a large ligand, or was on Mo or a silicide.", "Against 9 binding energies of H, O and small molecules on Ru, Rh and Ir, derived from measurements, the mean absolute error was 0.33 eV (29% of the mean size) in rev-vdW-DF2, 0.49 (43%) in r²SCAN+rVV10, 0.33 (29%) in optB88-vdW and 0.29 (25%) in RPBE. In rev-vdW-DF2, all of them were too strong. RPBE's error is mostly that of NH₃ and two alkanes, which it binds too weakly or not at all. In rev-vdW-DF2, 7 differences between them of over 0.2 eV (0.61 on average) were 25% off, and 100% had the right sign. So rev-vdW-DF2 missed our pass mark (0.2 eV and 25%, with differences under 50% off and 85% right in sign). Trends between faces are barely tested. No measured case had a halogen, a precursor or a large ligand, or was on Mo or a compound."], "this_network": {"fragments": 41, "steps": {"with a saddle": 55, "with no saddle on their lowest proposed path": 3, "with an estimated top": 2, "dropped, since a fragment of theirs falls apart by itself": 1}, "layers": 13}, "how_steps_are_given": "Each functional's list is the reaction energy and the barrier (electronic, in eV), and log10 of the rate constant per second at 200, 300 and 400 °C. All are for the bare face, and count from reactants that lie apart, so crowding changes them. A rate is the constant times each reactant's coverage, and a landing's is for one site at its dose's pressure. The bonds and the prefactor are rev-vdW-DF2's, and the prefactor goes with the electronic barrier at 300 °C. The lists of fastest steps rank only scissions, chosen transfers and desorption, and not additions or most other reverse steps, which may be faster.", "cycle": {"simulation": "rev-vdW-DF2's at 125 °C", "outcome": "unlimited growth, with solid C favoured", "its last cycle's balance for each Ru atom, to two figures, without traces but with side reactions, which an endless supply of gas can make huge": "Ru(CO)5(g) + 1.3 Al(CH3)3(g) → 0.24 Ru2Al3(s) + 0.02 RuAl2(s) + 0.5 RuAl(s) + 0.41 C2H4(g) + 1.5 C2H2(g) + 5 CO(g) + 3.4 H2(g)", "doubt": "For its gases to leave at 125 °C, the model's crowding has to weaken their binding: C2H2's by at least 1.7 eV. On a real face they may stay, or react in another way.", "route": "One closed route along that cycle's net flows, for one unit of RuAl. Others run beside it, so its net reaction needn't be the balance.", "net": {"reaction": "Ru(CO)5(g) + Al(CH3)3(g) → RuAl(s) + 3/2 C2H2(g) + 5 CO(g) + 3 H2(g)", "electronic energy, and free energy at 200, 300 and 400 °C with each gas at 1 bar, in eV": {"rev-vdW-DF2": [6.91, 1.57, 0.63, -0.31], "r²SCAN+rVV10": [7.42, 2.08, 1.14, 0.2], "optB88-vdW": [6.85, 1.51, 0.57, -0.36], "RPBE": [6.61, 1.27, 0.33, -0.6]}, "agreement": "The functionals agree on the sign at 300 °C, where they differ by up to 0.81 eV, or 121% of its mean size.", "by_other_methods": {"about": "Enthalpy at 298 K, partly from measurement. The gases and the solid's free atoms are in each method, in Gaussians, with rev-vdW-DF2's vibrations. The atoms condense by their elements' measured enthalpies of sublimation (CRC Handbook, 2000), and a compound forms from its elements in rev-vdW-DF2. It has no spin–orbit coupling, whose lowering of a heavy atom would put deposition further downhill. No rate or simulation uses it. Against the tabulated enthalpies of 12 reductions of gaseous halides and oxides by H₂, the mean absolute error was 0.46 eV (20% of the mean size) in ωB97M-V, 0.55 (23%) in ωB97M(2) and 0.35 (15%) in CCSD(T). So ωB97M-V missed our pass mark (0.5 eV and 15%). On the 26 reactions by which the slabs' methods were checked, the mean absolute error was 0.72 eV (21% of the mean size) in ωB97M-V, 0.85 (25%) in ωB97M(2) and 0.32 (9.4%) in CCSD(T). On the 3 that burn ligands, the mean absolute error was 1.68 eV (2.7% of the mean size) in ωB97M-V, 1.68 (2.7%) in ωB97M(2) and 0.32 (2.1%) in CCSD(T) (on the 1 that gave a value). No scored case had Rh or Ir.", "enthalpy_at_25_°C_eV": {"CCSD(T)": 4.76, "ωB97M-V": 4.66, "ωB97M(2)": 5.44}}}, "doses": [{"dose": "Ru(CO)5", "sum": "Ru(CO)5(g) + Al* + 3/2 C2H2* → RuAl(s) + 3/2 C2H2(g) + 5 CO(g)", "steps": [{"step": "Ru(CO)5(g) → Ru(CO)5*", "rev-vdW-DF2": [-4.25, 0.0, 3.7, 3.7, 3.6], "r²SCAN+rVV10": [-4.86, 0.0, 3.7, 3.7, 3.6], "optB88-vdW": [-4.01, 0.0, 3.7, 3.7, 3.6], "RPBE": [-2.15, 0.0, 3.7, 3.7, 3.6]}, {"step": "Ru(CO)5* → Ru(CO)4* + CO*", "note": "Its lowest proposed path had no saddle. Any further barrier is the height of a pose on that path over the lowest one.", "rev-vdW-DF2": [-1.87, 0.0, 13.0, 13.1, 13.1], "r²SCAN+rVV10": [-2.16, 0.0, 13.0, 13.1, 13.1], "optB88-vdW": [-1.79, 0.0, 13.0, 13.1, 13.1], "RPBE": [-1.7, 0.0, 13.0, 13.1, 13.1], "log10_prefactor": 13.1}, {"step": "Ru(CO)4* → Ru(CO)3* + CO*, with no saddle by assumption", "note": "Many starts of Ru(CO)4* fell apart as they relaxed on the learned potential PET-MAD, so the simulation lets it split and rejoin with no saddle, beside any path that has one. DFT didn't test that.", "reaction_energy_eV": {"rev-vdW-DF2": 0.12, "r²SCAN+rVV10": 0.25, "optB88-vdW": 0.1, "RPBE": -0.12}}, {"step": "Ru(CO)3* → Ru(CO)2* + CO*", "rev-vdW-DF2": [-0.23, 0.09, 11.9, 12.0, 12.2], "r²SCAN+rVV10": [-0.16, 0.09, 11.8, 12.0, 12.1], "optB88-vdW": [-0.3, 0.06, 12.2, 12.3, 12.4], "RPBE": [-0.45, 0.07, 12.0, 12.1, 12.2], "bonds_at_the_saddle": "Ru–C 2.35 Å", "log10_prefactor": 12.8}, {"step": "Ru(CO)2* → Ru(CO)* + CO*", "rev-vdW-DF2": [0.37, 0.37, 9.3, 10.0, 10.5], "r²SCAN+rVV10": [0.47, 0.47, 8.8, 9.6, 10.2], "optB88-vdW": [0.3, 0.3, 10.0, 10.6, 11.0], "RPBE": [0.12, 0.19, 11.2, 11.6, 11.9], "bonds_at_the_saddle": "Ru–C 3.16 Å", "log10_prefactor": 13.3}, {"step": "Ru(CO)* → Ru* + CO*", "note": "Its lowest proposed path had no saddle. Any further barrier is the height of a pose on that path over the lowest one.", "rev-vdW-DF2": [-0.49, 0.0, 13.0, 13.1, 13.1], "r²SCAN+rVV10": [-0.41, 0.0, 13.0, 13.1, 13.1], "optB88-vdW": [-0.53, 0.0, 13.0, 13.1, 13.1], "RPBE": [-0.58, 0.0, 13.0, 13.1, 13.1], "log10_prefactor": 13.1}, {"step": "C2H2* → C2H2(g)", "times": "3/2", "rev-vdW-DF2": [3.19, 3.19, -16.3, -10.5, -6.4], "r²SCAN+rVV10": [3.51, 3.51, -19.8, -13.3, -8.8], "optB88-vdW": [3.03, 3.03, -14.6, -9.1, -5.2], "RPBE": [2.44, 2.44, -8.3, -3.9, -0.8], "log10_prefactor": 17.6}, {"step": "CO* → CO(g)", "times": "5", "rev-vdW-DF2": [2.26, 2.26, -7.7, -3.7, -0.9], "r²SCAN+rVV10": [2.42, 2.42, -9.4, -5.1, -2.1], "optB88-vdW": [2.2, 2.2, -7.1, -3.2, -0.5], "RPBE": [1.9, 1.9, -3.9, -0.5, 1.8], "log10_prefactor": 16.2}, {"step": "Ru* → Ru(s)", "reaction_energy_eV": {"rev-vdW-DF2": -1.53, "r²SCAN+rVV10": -1.58, "optB88-vdW": -1.46, "RPBE": -1.42}}, {"step": "Ru(s) + Al* → RuAl(s)", "reaction_energy_eV": {"rev-vdW-DF2": -0.38, "r²SCAN+rVV10": -0.54, "optB88-vdW": -0.37, "RPBE": -0.63}}]}, {"dose": "Al(CH3)3", "sum": "Al(CH3)3(g) → Al* + 3 H2(g) + 3/2 C2H2*", "steps": [{"step": "Al(CH3)3(g) → Al(CH3)3*", "rev-vdW-DF2": [-1.85, 0.0, 5.0, 4.9, 4.9], "r²SCAN+rVV10": [-2.16, 0.0, 5.0, 4.9, 4.9], "optB88-vdW": [-1.77, 0.0, 5.0, 4.9, 4.9], "RPBE": [-0.73, 0.0, 5.0, 4.9, 4.8]}, {"step": "Al(CH3)3* → Al(CH3)2* + CH3*", "note": "In DFT further bonds parted beyond its top.", "rev-vdW-DF2": [-0.37, 0.09, 11.5, 11.6, 11.7], "r²SCAN+rVV10": [-0.41, 0.11, 11.2, 11.4, 11.5], "optB88-vdW": [-0.26, 0.11, 11.2, 11.4, 11.5], "RPBE": [-0.27, 0.11, 11.2, 11.4, 11.5], "bonds_at_the_saddle": "Al–C 2.38 Å", "log10_prefactor": 12.4}, {"step": "Al(CH3)2* → Al(CH3)* + CH3*", "note": "Its lowest proposed path had no saddle. Any further barrier is the height of a pose on that path over the lowest one.", "rev-vdW-DF2": [-0.22, 0.0, 12.2, 12.2, 12.2], "r²SCAN+rVV10": [-0.26, 0.0, 12.2, 12.2, 12.2], "optB88-vdW": [-0.15, 0.0, 12.2, 12.2, 12.2], "RPBE": [-0.13, 0.0, 12.2, 12.2, 12.2], "log10_prefactor": 12.2}, {"step": "Al(CH3)* → Al* + CH3*", "rev-vdW-DF2": [0.32, 0.88, 2.7, 4.2, 5.3], "r²SCAN+rVV10": [0.33, 0.97, 1.7, 3.4, 4.7], "optB88-vdW": [0.43, 0.94, 2.0, 3.7, 4.9], "RPBE": [0.76, 1.21, -0.9, 1.3, 2.9], "bonds_at_the_saddle": "Al–C 2.45 Å", "log10_prefactor": 12.0}, {"step": "CH3* → CH2* + H*", "times": "3", "rev-vdW-DF2": [-0.27, 0.3, 10.8, 11.2, 11.5], "r²SCAN+rVV10": [-0.37, 0.31, 10.6, 11.1, 11.4], "optB88-vdW": [-0.24, 0.33, 10.4, 10.9, 11.2], "RPBE": [-0.24, 0.32, 10.6, 11.1, 11.4], "bonds_at_the_saddle": "C–H 1.59 Å", "log10_prefactor": 13.8}, {"step": "CH2* → CH* + H*", "times": "3", "rev-vdW-DF2": [-0.67, 0.2, 11.9, 12.1, 12.3], "r²SCAN+rVV10": [-0.82, 0.18, 12.1, 12.3, 12.4], "optB88-vdW": [-0.6, 0.26, 11.2, 11.5, 11.8], "RPBE": [-0.61, 0.24, 11.5, 11.7, 12.0], "bonds_at_the_saddle": "C–H 1.40 Å", "log10_prefactor": 13.9}, {"step": "2 CH* → C2H2*", "times": "3/2", "rev-vdW-DF2": [0.08, 1.38, -2.6, 0.0, 1.8], "r²SCAN+rVV10": [0.22, 1.51, -4.0, -1.2, 0.8], "optB88-vdW": [0.03, 1.34, -2.1, 0.4, 2.2], "RPBE": [0.1, 1.41, -2.9, -0.3, 1.6], "bonds_at_the_saddle": "C–C 2.08 Å", "log10_prefactor": 12.1}, {"step": "2 H* → H2*, with no saddle by assumption", "times": "3", "note": "Many starts of H2* fell apart as they relaxed on the learned potential PET-MAD, so the simulation lets it split and rejoin with no saddle, beside any path that has one. DFT didn't test that.", "reaction_energy_eV": {"rev-vdW-DF2": 0.52, "r²SCAN+rVV10": 0.66, "optB88-vdW": 0.5, "RPBE": 0.49}}, {"step": "H2* → H2(g)", "times": "3", "rev-vdW-DF2": [0.78, 0.78, 6.4, 7.8, 8.7], "r²SCAN+rVV10": [0.94, 0.94, 4.7, 6.4, 7.5], "optB88-vdW": [0.69, 0.69, 7.4, 8.6, 9.4], "RPBE": [0.56, 0.56, 8.7, 9.7, 10.4], "log10_prefactor": 14.7}]}]}, "competing_reactions": {"fastest_steps_of_each_reactant_and_ligand": {"Ru(CO)5*": [{"step": "Ru(CO)5* → Ru(CO)4* + CO*", "values": "as above"}, {"step": "Ru(CO)5* → Ru(CO)3* + 2 CO*, with no saddle by assumption", "note": "Many starts of Ru(CO)5* fell apart as they relaxed on the learned potential PET-MAD, so the simulation lets it split and rejoin with no saddle, beside any path that has one. DFT didn't test that.", "reaction_energy_eV": {"rev-vdW-DF2": -1.75, "r²SCAN+rVV10": -1.91, "optB88-vdW": -1.69, "RPBE": -1.82}}, {"step": "Ru(CO)5* → Ru(CO)5(g)", "rev-vdW-DF2": [4.25, 4.25, -26.0, -18.1, -12.6], "r²SCAN+rVV10": [4.86, 4.86, -32.6, -23.5, -17.2], "optB88-vdW": [4.01, 4.01, -23.4, -16.0, -10.8], "RPBE": [2.15, 2.15, -3.7, 0.3, 3.1], "log10_prefactor": 19.2}], "Al(CH3)3*": [{"step": "Al(CH3)3* → Al(CH3)2* + CH3*", "values": "as above"}, {"step": "Al(CH3)3* → Al(CH3)3(g)", "rev-vdW-DF2": [1.85, 1.85, -0.7, 2.6, 4.9], "r²SCAN+rVV10": [2.16, 2.16, -4.0, -0.2, 2.5], "optB88-vdW": [1.77, 1.77, 0.2, 3.3, 5.5], "RPBE": [0.73, 0.73, 11.3, 12.5, 13.1], "log10_prefactor": 18.9}], "CO*": [{"step": "CO* → C* + O*", "rev-vdW-DF2": [-0.01, 1.72, -5.9, -2.8, -0.6], "r²SCAN+rVV10": [-0.24, 1.76, -6.2, -3.1, -0.8], "optB88-vdW": [0.01, 1.74, -6.1, -3.0, -0.8], "RPBE": [0.45, 2.13, -10.2, -6.3, -3.6], "bonds_at_the_saddle": "C–O 1.71 Å", "log10_prefactor": 12.4}, {"step": "CO* → CO(g)", "values": "as above"}], "CH3*": [{"step": "CH3* → CH2* + H*", "values": "as above"}, {"step": "CH3* → CH3(g)", "rev-vdW-DF2": [2.2, 2.2, -6.2, -2.2, 0.5], "r²SCAN+rVV10": [2.17, 2.17, -5.8, -1.9, 0.8], "optB88-vdW": [2.08, 2.08, -4.8, -1.1, 1.5], "RPBE": [1.58, 1.58, 0.4, 3.2, 5.2], "log10_prefactor": 17.1}]}, "the_precursor_alone": {"about": "One dose and purge of the precursor on the clean face at 400 °C, in rev-vdW-DF2's simulation.", "gases_given_off_less_taken_up_per_nm2": {"CO(g)": 650000, "Ru(CO)5(g)": -130000, "CO2(g)": 0.083}, "left_on_each_nm2": {"C*": 1.7, "O*": 1.6, "CO*": 1.4, "Al*": 0.14}, "one_of_its_routes": "Ru(CO)5(g) → Ru(s) + 5 CO(g)", "steps": [{"step": "Ru(CO)5(g) → Ru(CO)5*", "values": "as above"}, {"step": "Ru(CO)5* → Ru(CO)3* + 2 CO*, with no saddle by assumption", "values": "as above"}, {"step": "Ru(CO)3* → Ru(CO)2* + CO*", "values": "as above"}, {"step": "Ru(CO)2* → Ru(CO)* + CO*", "values": "as above"}, {"step": "Ru(CO)* → Ru* + CO*", "values": "as above"}, {"step": "CO* → CO(g)", "times": "5", "values": "as above"}, {"step": "Ru* → Ru(s)", "values": "as above"}]}, "by_thermodynamics": {"about": "Each reactant's most favourable overall reaction by itself or with the film, whatever its rate, among the calculated solids and this network's gases, by rev-vdW-DF2's free energy at 300 °C.", "Ru(CO)5": {"reaction": "10/3 RuAl(s) + Ru(CO)5(g) → 5/3 Al2O3(s) + 13/3 Ru(s) + 5 C(s)", "electronic energy, and free energy at 200, 300 and 400 °C with each gas at 1 bar, in eV": {"rev-vdW-DF2": [-15.84, -13.68, -13.25, -12.81], "r²SCAN+rVV10": [-16.92, -14.76, -14.33, -13.89], "optB88-vdW": [-16.55, -14.39, -13.96, -13.52], "RPBE": [-11.03, -8.86, -8.43, -8.0]}, "agreement": "The functionals agree on the sign at 300 °C, where they differ by up to 5.90 eV, or 47% of its mean size."}, "Al(CH3)3": {"reaction": "2 RuAl(s) + Al(CH3)3(g) → Ru2Al3(s) + 3/4 C(s) + 9/4 CH4(g)", "electronic energy, and free energy at 200, 300 and 400 °C with each gas at 1 bar, in eV": {"rev-vdW-DF2": [-2.11, -2.4, -2.47, -2.52], "r²SCAN+rVV10": [-2.29, -2.58, -2.64, -2.7], "optB88-vdW": [-1.95, -2.24, -2.3, -2.36], "RPBE": [-1.98, -2.27, -2.34, -2.4]}, "agreement": "The functionals agree on the sign at 300 °C, where they differ by up to 0.34 eV, or 14% of its mean size."}}, "decomposition_in_the_gas": {"method": "Single points in Gaussian bases in our DFT code, on PBE0-D3(BJ) structures, for the single steps that a search with the learned potential OrbMol-v2 found likeliest. Saddles have transition-state theory's rates, and bonds that break without one a ceiling, from rejoining at every collision. The rates are for 10 Pa of the vapour in 100 Pa of N2, and are forward ones alone, so less is lost where the products rejoin. Surfaces, chains and routes of several steps aren't counted, and can be far faster. Against 5 measured rates of silanes' and aluminium alkyls' eliminations at high pressure, the rates were off by a mean factor of 18.1 in ωB97M-V, 19.8 in PBE0-D3(BJ) and 86.0 in r²SCAN-D4. As free-energy barriers, in ωB97M-V, 8 differences between them of over 0.2 eV (0.68 on average) were 29% off, and 100% had the right sign. So ωB97M-V missed our pass mark (tenfold, with differences under 50% off and 85% right in sign). No transition metal's rate was checked, nor the slowing at low pressure. These rates aren't in the simulation.", "Ru(CO)5": {"fastest_at_400_°C": "Ru(CO)5 → Ru(CO)4 + CO", "log10 of a ceiling on the calculated channels' forward rate per second at 200, 300 and 400 °C": {"ωB97M-V": [3.6, 5.0, 5.8], "PBE0-D3(BJ)": [2.6, 4.4, 5.4], "r²SCAN-D4": [2.2, 4.2, 5.2], "ωB97M(2)": [2.8, 4.5, 5.4], "CCSD(T)": [3.7, 5.1, 5.8]}}, "Al(CH3)3": {"fastest_at_400_°C": "Al(CH3)3 → Al(CH3)2 + CH3", "log10 of a ceiling on the calculated channels' forward rate per second at 200, 300 and 400 °C": {"ωB97M-V": [-21.6, -14.8, -9.9], "PBE0-D3(BJ)": [-18.9, -12.6, -8.1], "r²SCAN-D4": [-17.6, -11.4, -7.1], "ωB97M(2)": [-21.1, -14.3, -9.6], "CCSD(T)": [-20.3, -13.7, -9.0]}}}}, "simulated_growth": {"about": "Simulated every 25 °C. Growth is the metal's atoms a nm² in the last cycle, and counts from 0.15. It's unlimited, as in chemical vapour deposition, if it's over 30 or if a dose of the precursor by itself still deposits over a quarter as much after 200 to 1,900 s of it, on the shared steps, which lack any traps or routes that this cycle's add. That deposit may then still be changing, by tenfold or more. What one reactant deposits otherwise is named at about that share, and etching is a net loss of the metal. Such rates assume an endless supply of gas. Self-limited growth needn't be saturated, since the cycle may clear the residues that stop a reactant by itself. A window is where growth is self-limited, the metal's share of the deposit is within 9 at.% of the film's, the precursor doesn't go on depositing with its residues, and no foreign solid is named. One is named only if it's favoured at the end of every dose (in unlimited growth, of the precursor's), among the elements and the incomplete set of compounds, nearly all binary, that were calculated. The face also has to hold over one atom a nm² of each of its foreign elements, even if only in whole ligands, so a solid may be favoured within a window too. Of several, the one that gains most for each of its atoms is named, though another may be more stable. Where the cycles swing, and no solid passes that test in all of them, one that passes it in over half of them is named. All four functionals put every checked deposition from a halide, a carbonyl or RuO4 too far uphill, by about half of its enthalpy's mean size, so a lack of growth, or etching, may be false even where they agree.", "doubt": "Any metal from the precursor by itself grows at this compound face's rates, though it would soon cover the face, so such growth may be false. The precursor's carbon has no sink in the model's main runs, so any that stays shuts the face, and limits the growth by assumption. A lack of deposition by the precursor alone, or a window's upper end, is therefore no sign that it's stable. In the other limit, if its carbon can also become graphite with no barrier, which may be too easy, the precursor alone first goes on depositing at 125 °C in rev-vdW-DF2. Only bare C atoms and chains become graphite, so any other fragments can jam the face, and delay that by over 100 K. At 325 to 350 °C in rev-vdW-DF2; 400 °C in r²SCAN+rVV10 the cycles don't settle, but swing, and their mean is given. Such swings need the model's uniform layer, and may not be real.", "rev-vdW-DF2": {"outcomes": {"50 to 100 °C": "no growth of RuAl, with solid C favoured", "125 °C": "unlimited growth, with solid C favoured", "150 °C": "unlimited growth, off the film's composition, with solid C favoured", "175 to 425 °C": "unlimited growth, with solid C favoured", "450 to 650 °C": "unlimited growth, off the film's composition, with solid C favoured"}, "°C": [100, 150, 200, 250, 300, 350, 400], "Ru in a cycle": [0.041, 1.3, 47, 800, 8000, 58000, 130000], "Al in a cycle": [0.054, 1.9, 53, 860, 8300, 55000, 150000], "Ru from the precursor alone, with no sink for its carbon": [0.12, 3.1, 54, 1200, 15000, 110000, 130000], "Ru from the precursor alone, if its residues can form solids, and its carbon graphite, with no barrier": [0.12, 3.1, 54, 1200, 15000, 120000, 130000], "atoms from Al(CH3)3 alone, in one dose after a long exposure of the clean face": [0.011, 0, 0.028, 0.054, 0.56, 4.3, 24], "still_changing_in_the_last_cycle": "50 and 100 °C", "where_the_layer_swings_from_cycle_to_cycle_so_that_the_last_ones'_mean_is_given": "325 to 350 °C", "C left in broken ligands by its first dose": [0, 0, 0, 0, 0.007, 0.2, 1.7], "at_100_°C_where_the_cycles_give_no_growth": {"left_on_each_nm2": {"C2H2*": 8.0, "Al(CH3)*": 7.9, "Al*": 7.9, "H*": 5.1}, "most_limiting_step": "CO* → CO(g), in the dose and purge of Ru(CO)5. Its barrier on the bare face is 2.26 eV. Made ten times faster both ways, it raises the growth a few cycles later from 0.047 to 0.099, the most of 14 tried that pile up no residue. Over the last 20 of 200 more cycles the mean growth is 0.1 with that haste, and 0.049 without."}}, "r²SCAN+rVV10": {"outcomes": {"50 to 150 °C": "no growth of RuAl, with solid C favoured", "175 to 375 °C": "unlimited growth, off the film's composition, with solid C favoured", "400 to 450 °C": "unlimited growth, with solid C favoured", "475 to 650 °C": "unlimited growth, off the film's composition, with solid C favoured"}, "°C": [100, 150, 200, 250, 300, 350, 400], "Ru in a cycle": [0, 0.11, 2.8, 33, 360, 2900, 23000], "Al in a cycle": [0.012, 0.17, 4.9, 54, 590, 4600, 33000], "Ru from the precursor alone, with no sink for its carbon": [0, 0.28, 2.7, 35, 580, 6400, 47000], "Ru from the precursor alone, if its residues can form solids, and its carbon graphite, with no barrier": [0, 0.28, 2.7, 35, 580, 6600, 51000], "atoms from Al(CH3)3 alone, in one dose after a long exposure of the clean face": [0, 0.017, 0, 0.021, 0.14, 1.2, 7.7], "where_the_layer_swings_from_cycle_to_cycle_so_that_the_last_ones'_mean_is_given": "400 °C", "C left in broken ligands by its first dose": [0, 0, 0, 0, 0, 0.051, 0.74], "at_150_°C_where_the_cycles_give_no_growth": {"left_on_each_nm2": {"Al(CH3)*": 7.9, "Al*": 7.9, "H*": 7.9, "C2H2*": 5.0}, "most_limiting_step": "CO* → CO(g), in the dose and purge of Ru(CO)5. Its barrier on the bare face is 2.42 eV. Made ten times faster both ways, it raises the growth a few cycles later from 0.11 to 0.38, the most of 15 tried that pile up no residue. Over the last 20 of 200 more cycles the mean growth is 0.36 with that haste, and 0.11 without."}}, "optB88-vdW": {"outcomes": {"50 to 75 °C": "no growth of RuAl, with solid C favoured", "100 to 150 °C": "unlimited growth, with solid C favoured", "175 to 350 °C": "unlimited growth, off the film's composition, with solid C favoured", "375 to 450 °C": "unlimited growth, with solid C favoured", "475 to 650 °C": "unlimited growth, off the film's composition, with solid C favoured"}, "°C": [100, 150, 200, 250, 300, 350, 400], "Ru in a cycle": [0.16, 8.2, 300, 4000, 26000, 120000, 130000], "Al in a cycle": [0.16, 8.2, 150, 1800, 14000, 77000, 140000], "Ru from the precursor alone, with no sink for its carbon": [0.46, 12, 360, 6400, 62000, 140000, 130000], "Ru from the precursor alone, if its residues can form solids, and its carbon graphite, with no barrier": [0.46, 12, 360, 6400, 62000, 140000, 130000], "atoms from Al(CH3)3 alone, in one dose after a long exposure of the clean face": [0.0085, 0, 0.0074, 0.017, 0.11, 0.88, 5.4], "still_changing_in_the_last_cycle": "100 °C", "C left in broken ligands by its first dose": [0, 0, 0, 0, 0.0061, 0.26, 1.1], "at_75_°C_where_the_cycles_give_no_growth": {"left_on_each_nm2": {"C2H2*": 8.1, "Al(CH3)*": 7.9, "H*": 2.1}, "most_limiting_step": "CO* → CO(g), in the dose and purge of Ru(CO)5. Its barrier on the bare face is 2.20 eV. Made ten times faster both ways, it raises the growth a few cycles later from 0.024 to 0.049, the most of 15 tried that pile up no residue. Over the last 20 of 200 more cycles the mean growth is 0.05 with that haste, and 0.024 without."}}, "RPBE": {"outcomes": {"50 to 450 °C": "unlimited growth, off the film's composition, with solid C favoured", "475 °C": "unlimited growth, with solid C favoured", "500 to 575 °C": "unlimited growth, off the film's composition, with solid C favoured", "600 to 650 °C": "unlimited growth, off the film's composition, with solid C favoured; the co-reactant by itself, from the clean face, goes on depositing its own metal"}, "°C": [100, 150, 200, 250, 300, 350, 400], "Ru in a cycle": [11, 77, 100, 420, 400, 2800, 5000], "Al in a cycle": [0, 0.04, 0.35, 3.3, 19, 68, 240], "Ru from the precursor alone, with no sink for its carbon": [24, 370, 1800, 8000, 30000, 95000, 130000], "Ru from the precursor alone, if its residues can form solids, and its carbon graphite, with no barrier": [24, 370, 1800, 8000, 30000, 95000, 130000], "atoms from Al(CH3)3 alone, in one dose after a long exposure of the clean face": [0, 0, 0, 0, 0.025, 0.08, 0.46], "still_changing_in_the_last_cycle": "50 °C", "C left in broken ligands by its first dose": [0, 0, 0, 0, 0, 0, 0]}, "rev-vdW-DF2, if every adsorbate crowds every other": {"50 to 75 °C": "no growth of RuAl, with solid C favoured", "100 to 650 °C": "unlimited growth, off the film's composition, with solid C favoured"}}, "one_simulated_cycle": {"about": "Cycle 100 of rev-vdW-DF2's simulation at 125 °C, on each nm². Only the largest amounts are given.", "doses": [{"dose": "Ru(CO)5", "gases_given_off_less_taken_up": {"CO(g)": 0.9, "C2H2(g)": 0.4, "Ru(CO)5(g)": -0.28, "H2(g)": 0.23, "C2H4(g)": 0.047}, "left_after_its_purge": {"Al*": 7.9, "Al(CH3)*": 7.9, "C2H2*": 7.1, "H*": 2.8, "Ru(CO)4*": 0.12, "CHC*": 0.1}, "change_in_solids": {"RuAl(s)": 0.46, "Ru2Al3(s)": -0.15}}, {"dose": "Al(CH3)3", "gases_given_off_less_taken_up": {"H2(g)": 0.71, "CO(g)": 0.5, "Al(CH3)3(g)": -0.35, "C2H4(g)": 0.066, "C2H2(g)": 0.015}, "left_after_its_purge": {"Al*": 7.9, "Al(CH3)*": 7.9, "C2H2*": 7.6, "H*": 3.4, "CHC*": 0.089}, "change_in_solids": {"RuAl(s)": -0.32, "Ru2Al3(s)": 0.22}}]}, "simulated_window_up_to_400_°C": {"rev-vdW-DF2": "none", "r²SCAN+rVV10": "none", "optB88-vdW": "none", "RPBE": "none", "agreement": "No functional has one.", "rev-vdW-DF2, if every adsorbate crowds every other": "none"}}